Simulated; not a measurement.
{"formula": "K3Bi2InS6", "space_group": "C2/m", "property": "refractive index and optical absorption", "method": {"name": "r²SCAN+rVV10 by independent particles, moved to HSE06's gap, without excitons, local fields, phonons or spin–orbit coupling", "program": "dft", "known_error": "In our tests on 54 crystals with direct gaps over 1.2 eV, it missed the refractive index measured below the gap by 3% on average, while Abbe numbers were about a quarter too high, and absorption near the edge was often only half the measured."}, "notes": ["If p, d or f levels of Bi form a band edge, spin–orbit coupling mixes them, which can brighten a weak or forbidden transition, though not one that parity forbids, and can shrink the spread between polarisations.", "The onsets share the error of HSE06's gap. In our tests on 56 compounds of Tl, Pb or Bi, HSE06 without spin–orbit coupling missed the measured gap by 0.5 eV on average, and was usually too wide.", "Coordinates of k are in the reciprocal axes of the conventional cell.", "The remaining notes are on the crystal's structure and ground state.", "Without spin–orbit coupling, the gap in r²SCAN+rVV10 of a compound of Pb, Bi or Po can be far wider than the real one, as it is in PbTe and Bi₂Te₃.", "With spin–orbit coupling a gap in r²SCAN+rVV10 is usually too narrow, so it needn't be nearer the real one than the gap without."], "caution": "Some of these results are doubtful; see the notes after them.", "structure": {"cell": {"a": 7.001, "b": 12.124, "c": 7.665, "beta": 107.79}, "sites": [["K", "2a", 0, 0, 0], ["K", "4g", 0, 0.3285, 0], ["Bi", "4h", 0, 0.166, 0.5], ["In", "2d", 0, 0.5, 0.5], ["S", "4i", 0.2537, 0, 0.7084], ["S", "8j", 0.227, 0.3419, 0.7069]], "relaxed_in": "r²SCAN+rVV10", "starting_structure": "a calculated one from the Alexandria database"}, "values": {"refractive_index_at_long_wavelengths": 2.6, "electronic_permittivity": 6.76, "refractive_index_at_589_nm": 2.84, "refractive_index_at_589_nm_by_polarisation": {"perpendicular to the ab plane": 2.62, "along a": 2.94, "along b": 2.94}, "birefringence_at_long_wavelengths": 0.229, "birefringence_at_589_nm": 0.32, "abbe_number": null, "onset_of_direct_absorption_at_1_per_μm_eV": 3.0, "onset_above_band_gap_eV": 0.52, "onset_of_direct_absorption_at_10_per_μm_eV": 3.19, "direct_absorption_at_589_nm_per_μm": 0, "efficiency_of_an_ideal_solar_cell_0.5_μm_thick_by_direct_absorption_percent": 4.1}, "ground_state": {"method": "r²SCAN+rVV10", "program": "dft", "energy_above_hull_meV_per_atom": 12, "magnetic_order": "none"}, "notes_on_the_results": {"notes": ["Every transition is moved up by 0.37 eV, which makes the least direct gap 2.53 eV, as in HSE06. The band gap in HSE06 is 2.48 eV, and without phonons nothing is absorbed between the two.", "The transition across r²SCAN+rVV10's least direct gap, at the zone-boundary point k = (0, 0, 0.5), is forbidden or nearly so: its Kane energy 2|p|²/m is under 0.01 eV. The first transition at that point whose mean Kane energy is 1 eV or more lies 0.68 eV higher.", "Direct absorption that is under 1 per μm, but can still matter in a thick piece, begins at the least direct gap of 2.53 eV.", "Some polarisation reaches 1 per μm at 2.89 eV, and at 3.06 eV all of them do, a spread of 0.17 eV. The first polarisation lies perpendicular to the ab plane and the last along a, 89° apart.", "Up to 10 eV, the mean ε₂, smoothed by 0.1 eV, has peaks of 15 at 4.7 eV, 11 at 5.6 eV and 5.4 at 7.9 eV.", "The mean index rises by 0.2246 from 656 to 486 nm, for an Abbe number of 8.2, which doesn't count, since the crystal absorbs at or near those wavelengths.", "Sunlight (AM1.5G) offers 6.5 mA/cm² above the band gap of 2.48 eV, of which a film 500 nm thick on a mirror, with no reflection at its front, absorbs 2.1 by direct transitions. With only the radiative loss of a perfect absorber with that gap, a film's efficiency would be 4.1%.", "Spin–orbit coupling, which is left out, narrows the least direct gap by 0.54 eV, and may move the onsets by as much. The absorption at 589 nm could then be much stronger. A solar cell's efficiency could be far from this one."]}, "run_times": {"this_property": ["HSE06 single point with band energies (12 atoms, 36 k-points, bands at 5 k-points): 23 s on 16 vCPUs (Intel Xeon).", "r²SCAN+rVV10 single point with independent-particle optics (12 atoms, 63 k-points, 110 bands, k·p interpolation between the k-points): 70 s on 4 vCPUs (Intel Xeon).", "r²SCAN+rVV10 single point with independent-particle optics (12 atoms, 63 k-points, 1 k-point for the optics, 22 empty bands): 43 s on 4 vCPUs (Intel Xeon).", "Together these used 14 vCPU-minutes."]}}